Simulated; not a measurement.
{"material": "monolayer PdS₂ on 1T-TaS₂", "family": "contacts to monolayer semiconductors", "design": {"channel": "PdS2", "contact": "1T-TaS2", "face": null}, "system": "monolayer PdS₂ on 1T-TaS₂", "channel": "PdS₂", "contact": "1T-TaS₂", "contact_structure": "1T", "contact_face": "(0001)", "method": "One unstrained sheet on a slab of the contact, relaxed in r²SCAN+rVV10 by our DFT code, with 0.1 eV of Gaussian smearing, from a structure that the learned potential PET-MAD had chosen and relaxed. The free sheet's HSE06 band edges, with spin–orbit shifts from r²SCAN in VASP, are placed by the electrostatic potential at the sheet's innermost atoms. The values are the cells' weighted mean.", "check_against_measurements": {"summary": "Against published spectra of 18 monolayers on clean conductors (such as those of Bruix et al.), hole barriers were 0.20 eV off (root mean square, and 0.64 at worst), and the change from one channel to another 0.13 eV off, while three monolayer transistors' electron barriers (Xing et al. and Liu et al.) were 0.16 to 0.63 eV under the calculated ones. The change from one contact to another is much less sure: in those spectra it was 0.23 eV off, no better than predicting no change (0.20), and in devices, mostly of thicker flakes that were calculated as one sheet, it was 0.34 eV off against 0.42, a gain that rests on one laboratory's series, with only 5 of 14 large calculated changes measured at half their size or more. One more measured contact gave no result, as its relaxation didn't settle. A later comparison, with one spectrum each of MoSSe, WSSe, PtTe₂, phosphorene, arsenene and PbI₂ (such as that of Sakano et al.), was worse: their hole barriers were 0.38 eV off (0.73 for phosphorene), and a change of channel 0.41 eV, against 0.73 for predicting none. Beyond those, only the dichalcogenides of Mo and W, PtSe₂, InSe and GaSe were compared. The other properties, the metallic compounds and most of the other contacts weren't.", "properties": {"electron barrier": {"bar": "missed, with an error of 0.23 eV in a change of contact in spectra, against 0.20 for predicting no change, though it met the bar in devices and, over all the spectra, for a change of channel", "least_change_taken_as_resolved": "0.45 eV"}, "hole barrier": {"bar": "missed, with an error of 0.23 eV in a change of contact in spectra, against 0.20 for predicting no change, though it met the bar in devices and, over all the spectra, for a change of channel", "least_change_taken_as_resolved": "0.45 eV"}}, "failed": {"a barrier's change between two contacts, against spectra": "an error in a change of 0.23 eV, against a bar of 0.40 and 0.20 for predicting no change, though it beat that against devices"}}, "limits": "This is an ideal, clean and static contact to an undoped sheet, unlike a metal that is evaporated straight onto one. The free sheet's edges are moved rigidly, which leaves out the contact's screening of the gap and the mixing of their states. Barriers read from transistors can be far lower. Only pure Fe, Co and Ni have spin, and no charge density wave is looked for. The sheet can shift one thin slab's work function by up to about 0.3 eV.", "definitions": "The electron barrier is the sheet's conduction edge less the Fermi level, and the hole barrier the Fermi level less its valence edge. The spacing is between the two facing planes of atoms. The work of separation parts the two without letting either relax.", "free_sheet": {"structure": "pentagonal", "lattice_A": [5.407, 5.526], "ionisation_energy_eV": 6.224, "electron_affinity_eV": 3.987}, "values": {"electron_barrier_eV": 1.158, "hole_barrier_eV": 1.079, "work_function_of_slab_underside_eV": 5.194, "vacuum_level_change_on_adding_sheet_eV": -0.022, "rigid_work_of_separation_J_per_m2": 0.28, "spacing_between_outer_planes_A": 3.095}, "cells": [{"contact_thickness": "2 layers", "contact_strains": [0.0202, -0.0048], "area_A2": 149.4, "weight": 1, "values": {"electron_barrier_eV": 1.158, "hole_barrier_eV": 1.079, "work_function_of_slab_underside_eV": 5.194, "vacuum_level_change_on_adding_sheet_eV": -0.022, "rigid_work_of_separation_J_per_m2": 0.28, "spacing_between_outer_planes_A": 3.095}, "largest_force_eV_per_A": 0.033, "structure_from_learned_potential": {"cell_A": [[-10.814, 5.526, 0.0], [-5.407, -11.052, 0.0], [0.0, 0.0, 27.724]], "symbols": ["S", "S", "Pd", "Pd", "S", "S", "S", "S", "Pd", "Pd", "S", "S", "S", "S", "Pd", "Pd", "S", "S", "S", "S", "Pd", "Pd", "S", "S", "S", "S", "Pd", "Pd", "S", "S", "S", "S", "S", "S", "S", "S", "S", "S", "S", "S", "S", "S", "S", "S", "S", "Ta", "Ta", "Ta", "Ta", "Ta", "Ta", "Ta", "Ta", "Ta", "Ta", "Ta", "Ta", "Ta", "Ta", "Ta", "S", "S", "S", "S", "S", "S", "S", "S", "S", "S", "S", "S", "S", "S", "S", "S", "S", "S", "S", "S", "S", "S", "S", "S", "S", "S", "S", "S", "S", "S", "Ta", "Ta", "Ta", "Ta", "Ta", "Ta", "Ta", "Ta", "Ta", "Ta", "Ta", "Ta", "Ta", "Ta", "Ta", "S", "S", "S", "S", "S", "S", "S", "S", "S", "S", "S", "S", "S", "S", "S"], "positions_A": [[-21.676, -9.067, 20.724], [-20.075, -6.284, 20.706], [-19.537, -8.443, 20.037], [-16.842, -5.672, 20.013], [-19.002, -5.066, 19.39], [-17.393, -7.828, 19.403], [-21.683, -3.518, 20.722], [-20.102, -0.755, 20.697], [-19.543, -2.909, 20.036], [-16.835, -0.155, 20.018], [-18.995, 0.455, 19.406], [-17.399, -2.303, 19.365], [-16.288, -9.053, 20.683], [-14.692, -6.281, 20.68], [-14.136, -8.444, 20.039], [-11.435, -5.685, 20.008], [-13.593, -5.095, 19.358], [-11.975, -7.853, 19.411], [-16.276, -3.514, 20.642], [-14.676, -0.771, 20.64], [-14.13, -2.919, 19.962], [-11.427, -0.152, 20.007], [-13.575, 0.461, 19.366], [-11.967, -2.314, 19.348], [-10.89, -3.527, 20.661], [-9.289, -0.764, 20.704], [-8.728, -2.917, 20.041], [-6.013, -0.154, 20.08], [-8.156, 0.45, 19.444], [-6.562, -2.314, 19.452], [0.113, 0.075, 16.21], [-3.255, -1.066, 16.095], [-4.004, -4.336, 16.133], [-4.603, -7.632, 16.271], [-5.772, 1.243, 16.23], [-6.534, -2.072, 16.107], [-7.177, -5.45, 16.133], [-7.858, -8.777, 16.145], [-8.223, 3.426, 16.291], [-9.042, 0.061, 16.168], [-9.741, -3.274, 16.26], [-10.447, -6.531, 16.335], [-11.472, 2.255, 16.146], [-12.252, -1.042, 16.266], [-12.916, -4.29, 16.313], [-1.768, 0.287, 14.784], [-5.295, -0.463, 14.64], [-6.021, -3.898, 14.652], [-6.392, -7.333, 14.708], [-7.776, 1.605, 14.724], [-8.649, -1.835, 14.691], [-9.283, -5.16, 14.709], [-9.857, -8.254, 14.741], [-9.996, 3.705, 14.697], [-11.004, 0.264, 14.666], [-11.666, -2.874, 14.696], [-12.343, -6.052, 14.764], [-2.538, -3.093, 14.701], [-3.257, -6.238, 14.681], [-14.68, -3.862, 14.72], [-1.262, -1.463, 13.243], [-4.564, -2.492, 13.278], [-5.28, -5.814, 13.21], [-5.947, -9.197, 13.264], [-7.176, -0.306, 13.208], [-7.89, -3.648, 13.184], [-8.468, -6.957, 13.251], [-3.787, 0.828, 13.293], [-9.625, 1.865, 13.18], [-10.38, -1.459, 13.076], [-11.062, -4.74, 13.145], [-6.361, 3.025, 13.281], [-12.848, 0.75, 13.087], [-13.538, -2.514, 13.099], [-14.251, -5.805, 13.223], [0.0, 0.0, 10.003], [-3.244, -1.105, 10.003], [-3.965, -4.421, 10.003], [-4.686, -7.736, 10.003], [-5.768, 1.105, 10.003], [-6.488, -2.21, 10.003], [-7.209, -5.526, 10.003], [-7.93, -8.842, 10.003], [-8.291, 3.316, 10.003], [-9.012, 0.0, 10.003], [-9.733, -3.316, 10.003], [-10.454, -6.631, 10.003], [-11.535, 2.21, 10.003], [-12.256, -1.105, 10.003], [-12.977, -4.421, 10.003], [-1.922, 0.368, 8.505], [-5.167, -0.737, 8.505], [-5.888, -4.052, 8.505], [-6.608, -7.368, 8.505], [-7.69, 1.474, 8.505], [-8.411, -1.842, 8.505], [-9.132, -5.158, 8.505], [-9.853, -8.473, 8.505], [-10.213, 3.684, 8.505], [-10.934, 0.368, 8.505], [-11.655, -2.947, 8.505], [-12.376, -6.263, 8.505], [-2.643, -2.947, 8.505], [-3.364, -6.263, 8.505], [-14.899, -4.052, 8.505], [-1.322, -1.474, 7.0], [-4.566, -2.579, 7.0], [-5.287, -5.894, 7.0], [-6.008, -9.21, 7.0], [-7.089, -0.368, 7.0], [-7.81, -3.684, 7.0], [-8.531, -7.0, 7.0], [-3.845, 0.737, 7.0], [-9.612, 1.842, 7.0], [-10.333, -1.474, 7.0], [-11.054, -4.789, 7.0], [-6.368, 2.947, 7.0], [-12.857, 0.737, 7.0], [-13.578, -2.579, 7.0], [-14.298, -5.894, 7.0]]}, "structure_after_dft": {"cell_A": [[-10.814, 5.526, 0.0], [-5.407, -11.052, 0.0], [0.0, 0.0, 27.724]], "symbols": ["S", "S", "Pd", "Pd", "S", "S", "S", "S", "Pd", "Pd", "S", "S", "S", "S", "Pd", "Pd", "S", "S", "S", "S", "Pd", "Pd", "S", "S", "S", "S", "Pd", "Pd", "S", "S", "S", "S", "S", "S", "S", "S", "S", "S", "S", "S", "S", "S", "S", "S", "S", "Ta", "Ta", "Ta", "Ta", "Ta", "Ta", "Ta", "Ta", "Ta", "Ta", "Ta", "Ta", "Ta", "Ta", "Ta", "S", "S", "S", "S", "S", "S", "S", "S", "S", "S", "S", "S", "S", "S", "S", "S", "S", "S", "S", "S", "S", "S", "S", "S", "S", "S", "S", "S", "S", "S", "Ta", "Ta", "Ta", "Ta", "Ta", "Ta", "Ta", "Ta", "Ta", "Ta", "Ta", "Ta", "Ta", "Ta", "Ta", "S", "S", "S", "S", "S", "S", "S", "S", "S", "S", "S", "S", "S", "S", "S"], "positions_A": [[-21.674, -9.102, 20.586], [-20.08, -6.311, 20.544], [-19.55, -8.464, 19.871], [-16.851, -5.691, 19.831], [-19.014, -5.081, 19.221], [-17.414, -7.843, 19.224], [-21.694, -3.544, 20.568], [-20.125, -0.789, 20.555], [-19.558, -2.93, 19.882], [-16.843, -0.176, 19.87], [-19.01, 0.439, 19.279], [-17.419, -2.314, 19.212], [-16.307, -9.075, 20.508], [-14.713, -6.312, 20.516], [-14.154, -8.468, 19.882], [-11.448, -5.712, 19.854], [-13.604, -5.124, 19.193], [-11.994, -7.879, 19.249], [-16.281, -3.542, 20.468], [-14.685, -0.804, 20.464], [-14.143, -2.946, 19.783], [-11.438, -0.177, 19.844], [-13.58, 0.442, 19.196], [-11.972, -2.34, 19.191], [-10.912, -3.56, 20.524], [-9.315, -0.79, 20.57], [-8.748, -2.941, 19.925], [-6.018, -0.178, 19.945], [-8.161, 0.423, 19.312], [-6.586, -2.337, 19.342], [0.086, 0.106, 16.21], [-3.218, -1.071, 16.021], [-3.999, -4.333, 16.075], [-4.614, -7.579, 16.287], [-5.773, 1.23, 16.198], [-6.513, -2.047, 16.082], [-7.159, -5.432, 16.07], [-7.839, -8.79, 16.122], [-8.252, 3.498, 16.242], [-9.012, 0.097, 16.096], [-9.726, -3.27, 16.112], [-10.456, -6.553, 16.196], [-11.466, 2.226, 16.078], [-12.261, -1.033, 16.173], [-12.95, -4.222, 16.249], [-1.711, 0.295, 14.677], [-5.213, -0.449, 14.59], [-6.002, -3.8, 14.575], [-6.365, -7.347, 14.639], [-7.777, 1.761, 14.659], [-8.578, -1.791, 14.622], [-9.154, -5.295, 14.64], [-9.756, -8.432, 14.706], [-10.086, 3.82, 14.635], [-10.95, 0.2, 14.61], [-11.698, -2.885, 14.61], [-12.417, -5.953, 14.691], [-2.516, -3.108, 14.639], [-3.378, -6.266, 14.612], [-14.834, -3.784, 14.659], [-1.287, -1.474, 13.136], [-4.537, -2.478, 13.192], [-5.278, -5.792, 13.134], [-5.973, -9.188, 13.13], [-7.123, -0.237, 13.179], [-7.861, -3.641, 13.104], [-8.452, -6.998, 13.143], [-3.764, 0.817, 13.153], [-9.625, 1.906, 13.154], [-10.356, -1.493, 13.003], [-11.013, -4.732, 13.124], [-6.343, 3.08, 13.253], [-12.844, 0.718, 13.048], [-13.562, -2.524, 13.04], [-14.274, -5.765, 13.146], [0.0, 0.0, 10.186], [-3.244, -1.105, 10.186], [-3.965, -4.421, 10.186], [-4.686, -7.736, 10.186], [-5.768, 1.105, 10.186], [-6.488, -2.21, 10.186], [-7.209, -5.526, 10.186], [-7.93, -8.842, 10.186], [-8.291, 3.316, 10.186], [-9.012, 0.0, 10.186], [-9.733, -3.316, 10.186], [-10.454, -6.631, 10.186], [-11.535, 2.21, 10.186], [-12.256, -1.105, 10.186], [-12.977, -4.421, 10.186], [-1.922, 0.368, 8.68], [-5.167, -0.737, 8.68], [-5.888, -4.052, 8.68], [-6.608, -7.368, 8.68], [-7.69, 1.474, 8.68], [-8.411, -1.842, 8.68], [-9.132, -5.158, 8.68], [-9.853, -8.473, 8.68], [-10.213, 3.684, 8.68], [-10.934, 0.368, 8.68], [-11.655, -2.947, 8.68], [-12.376, -6.263, 8.68], [-2.643, -2.947, 8.68], [-3.364, -6.263, 8.68], [-14.899, -4.052, 8.68], [-1.322, -1.474, 7.168], [-4.566, -2.579, 7.168], [-5.287, -5.894, 7.168], [-6.008, -9.21, 7.168], [-7.089, -0.368, 7.168], [-7.81, -3.684, 7.168], [-8.531, -7.0, 7.168], [-3.845, 0.737, 7.168], [-9.612, 1.842, 7.168], [-10.333, -1.474, 7.168], [-11.054, -4.789, 7.168], [-6.368, 2.947, 7.168], [-12.857, 0.737, 7.168], [-13.578, -2.579, 7.168], [-14.298, -5.894, 7.168]]}}], "notes_on_the_results": {"notes": ["the contact's top layer has distorted, by up to 0.26 Å, as in a charge density wave that fits this cell or by the sheet's pull, while the slab's bottom was held flat, so the barriers and the step in the vacuum level include any change that this makes in the contact"]}, "run_times": ["starting structure from the learned potential PET-MAD (120 atoms): 101 s on 16 vCPUs (AMD EPYC).", "r²SCAN+rVV10 relaxation in our DFT code (120 atoms): 842 s on 60 vCPUs (AMD EPYC).", "r²SCAN+rVV10 single point in our DFT code (120 atoms): 150 s on 60 vCPUs (AMD EPYC).", "r²SCAN+rVV10 single points on the whole and its two parts in our DFT code (120 atoms): 359 s on 60 vCPUs (AMD EPYC)."]}